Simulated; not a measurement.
{"formula": "SrTi4O8", "space_group": "P-1", "property": "Bader charges", "method": {"name": "r²SCAN+U (U = 1.4 eV on Ti), with Bader's analysis of the density", "program": "our DFT code", "known_error": "In our tests on over 100 crystals, our DFT code's and VASP's mean charges of an element differed by 0.01 e in the median, and by about 0.3 e at most, in perchlorates, where our DFT code's match a calculation with all the electrons."}, "notes": ["Sites are numbered by element in the order of the structure's list, and are given only where an element's atoms differ by 0.05 e or more.", "A Bader charge is not an oxidation state: in a salt it's usually smaller, and in an alloy it also counts how the atoms share the space.", "Our own script averages the atoms' charges, and gives any maximum of the density on a bond between two like atoms of a non-metal or metalloid to those atoms.", "The remaining notes are on the crystal's structure and ground state.", "r²SCAN+U can choose the wrong magnetic order, or give one to a crystal that really has none.", "A U can give moments to a compound with one d electron that really has none, as it does the metal SrVO₃, and VO₂, whose ions really pair.", "With a U, an order of the d orbitals can distort a crystal far more than it really does."], "structure": {"cell": {"a": 6.006, "b": 6.022, "c": 6.625, "alpha": 63.21, "beta": 78.73, "gamma": 60.62}, "sites": [["Sr", "1a", 0, 0, 0], ["Ti", "2i", 0.0101, 0.7191, 0.553], ["Ti", "2i", 0.4984, 0.2485, 0.5053], ["O", "2i", 0.155, 0.3245, 0.6807], ["O", "2i", 0.1575, 0.8432, 0.6777], ["O", "2i", 0.3058, 0.6842, 0.342], ["O", "2i", 0.319, 0.1868, 0.328]], "relaxed_in": "r²SCAN+U (U = 1.4 eV on Ti)", "starting_structure": "a calculated one from the Alexandria database"}, "values": {"mean_charges_e": {"Sr": 1.7, "Ti": 2.18, "O": -1.3}, "charges_of_unlike_sites_e": {"Ti1": 2.3, "Ti2": 2.05, "O1": -1.3, "O2": -1.29, "O3": -1.34, "O4": -1.27}, "mean_basin_volumes_Å3": {"Sr": 19.4, "Ti": 7.8, "O": 15.7}}, "ground_state": {"method": "r²SCAN+U", "program": "our DFT code", "energy_above_hull_meV_per_atom": 78, "magnetic_order": "antiferromagnetic"}, "notes_on_the_results": {"notes": ["The basins leave out 5% of the cell, where the density is under 0.001 electrons per bohr³.", "The remaining notes are on the crystal's structure and ground state.", "The crystal's relaxation began in space group C2/m with 13 atoms in the primitive cell, and didn't keep that symmetry.", "Against the structure on which the magnetic orders were first compared, the lowest one's relaxation shifts atoms by up to 0.07 Å."]}, "run_times": {"this_property": ["Our DFT code, r²SCAN+U single point with Bader charges (26 atoms, 128 k-points, spin-polarised): 2.4 min on 16 vCPUs (AMD EPYC)."]}}